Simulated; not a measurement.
{"formula": "CaZn2GaGe", "space_group": "Imm2", "property": "optical response and colour of a metal", "method": {"name": "r²SCAN", "program": "dft", "known_error": "In our tests on 21 metals, its reflectance near 633 nm missed the measured one by 4 percentage points in the median, but by 19 to 28 in copper, TiN and AuAl₂, and in an earlier test by 38 in VN."}, "notes": ["The spectrum is that of independent particles, without local fields or spin–orbit coupling. The free electrons' damping isn't calculated, but taken as 0.1 eV. The transitions between bands are smeared by 0.1 eV, and their lifetimes, which would smooth peaks and dips, are left out.", "A reflectance is a flat surface's at normal incidence, and the colour is that of its mirror reflection in daylight. They and ε are means over polarisations. The film is free-standing and has that mean ε, and the sunlight is AM1.5G. The sphere is far smaller than the wavelength, and a value for a range is a mean over photon energy. The dip is the lowest clear local minimum from 390 to 750 nm, and its place is only rough.", "The lowest plasmon is taken as the first energy at which ε₁ rises through zero with an ε₂ under 2, or under 5 if that zero is sharp. The strongest peak of energy loss can lie far higher. Over 8 eV ε₁ often grazes zero, so the plasmon can be many eV wide, and another zero could have counted. Its energy hasn't been tested against measurement."], "values": {"unscreened_plasma_energy_of_free_electrons_eV": 4.87, "least_unscreened_plasma_energy_over_polarisations_eV": 2.91, "polarisation_of_plasmon_and_onset": "along a", "lowest_plasmon_eV": 13.59, "interband_onset_eV": null, "reflectance_percent": {"450 nm": 60, "550 nm": 53, "633 nm": 49, "650 nm": 49}, "permittivity_at_633_nm": {"ε1": 8.9, "ε2": 23}, "dip_in_reflectance": {"wavelength_nm": 740, "reflectance_percent": 46}, "interband_ε2": {"0.5 eV": 27, "0.75 eV": 17, "1 eV": 11, "1.25 eV": 12, "1.5 eV": 20, "2 eV": 22, "3 eV": 21, "5 eV": 6.4}, "colour_CIELAB": {"L*": 78, "a*": -2, "b*": -7, "C*": 7}, "sunlight_absorbed_by_an_opaque_piece_percent": 43, "daylight_through_a_10_nm_film_percent": 17, "width_of_hyperbolic_range_eV": 0.58, "absorption_of_a_small_sphere_in_water_um2_per_um3": {"400 to 700 nm": 9.2, "700 to 1350 nm": 6.6}, "mean_interband_ε2_from_800_to_2500_nm": 16}, "structure": {"cell": {"a": 4.1, "b": 4.186, "c": 10.942}, "sites": [["Ca", "2a", 0, 0, 0], ["Zn", "2a", 0, 0, 0.3839], ["Zn", "2b", 0, 0.5, 0.75], ["Ga", "2b", 0, 0.5, 0.2545], ["Ge", "2a", 0, 0, 0.6076]], "relaxed_in": "r²SCAN", "starting_structure": "a calculated one from the Alexandria database"}, "ground_state": {"method": "r²SCAN", "program": "dft", "energy_above_hull_meV_per_atom": 13, "magnetic_order": "none"}, "notes_on_the_results": {"notes": ["The free electrons' plasma energy is 4.87 eV (5.8 along a, 5.4 along b and 2.9 along c). The plasmon is given for light polarised along a, where the crystal conducts best. That polarisation's ε₁ first rises through zero at 1.36 eV, but with an ε₂ of 12 that is too damped to count as a plasmon. The lowest zero that is sharp, or has little loss, is the plasmon at 13.59 eV.", "Up to 8 eV, the mean ε₂ of the transitions between bands has a local peak of 31 at 2.5 eV. For light polarised along a, the ε₂ of the transitions between bands is already over 1 at 0.3 eV, the lowest energy that is looked at, so no onset is given. A clear window, in which it stays under 1 just above the plasmon, is looked for only where the plasmon lies under 5 eV.", "At 633 nm, by axis, ε is 9.5 + 15i along a, 9.6 + 14i along b and 7.6 + 40i along c. Depending on the polarisation, it reflects 43% along a, 43% along b and 62% along c, a contrast of 19 points.", "Between 0.5 and 5 eV, a small sphere of it in water absorbs with its most prominent peak at 1.33 eV, where its cross-section for each volume is 10 μm² per μm³ and ε is −3.9 + 8.3i for the polarisation that absorbs most. By 5 eV that cross-section has risen further, to 72. The sphere's plasmon needs ε₁ near −3.5 and a small ε₂.", "From 0.66 eV to 1.24 eV the crystal is hyperbolic: ε₁ is negative for one polarisation and positive for another, and in both larger in size than ε₂. The loss matters least at 0.74 eV, where ε is −49 + 27i along a, −44 + 33i along b and 16 + 8.5i along c. Its lower end is set by the positive ε₁, and just beyond it ε is 9.3 + 9.6i along c. Its upper end is set by the negative ε₁, and just beyond it ε is −8.4 + 8.6i along b."]}, "run_times": {"this_property": ["r²SCAN single point with independent-particle optics (5 atoms, 768 k-points, 384-point k-mesh for the optics, 64 bands, k·p interpolation between the k-points): 54 s on 4 vCPUs (AMD EPYC)."]}}